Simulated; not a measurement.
{"material": "amorphous Ge₂₇Te₃₁S₂₂Se₂₀", "family": "selector and phase-change alloys", "design": {"base": "Ge", "second": "Te", "second_percent": 31, "third": "S", "third_percent": 22, "fourth": "Se", "fourth_percent": 20}, "nominal_atomic_percent": {"Ge": 27.0, "S": 22.0, "Se": 20.0, "Te": 31.0}, "method": "One cell of this glass, which learned potentials quenched from the melt and DFT then relaxed. One cell's values scatter about the glass's. The melts were cooled under a load, which was chosen to bring six trial glasses near their measured densities. So fast a quench leaves more disorder than a real glass has, and the composition may really crystallise or unmix. VASP then calculated the cells in r²SCAN+rVV10 at one k-point, without spin. A cell counts as relaxed if no force is over 0.15 eV/Å. A learned potential proposes how the ions follow a strain or a field, and directions in which it slides are pinned. That can leave one cell's modulus a fifth too high. The moduli are Voigt's averages, an upper bound. Neighbours are counted within 0.4 Å of the sum of their covalent radii but not across four-membered rings, and their means are over the atoms. The mean bond length averages each kind of bond's median. The formation energy is from the elements' crystals and molecules, whose runs had their own cutoff and k-meshes, with no correction. The electrons' responses are plain r²SCAN's. The spectrum is of independent electrons on a finer mesh, with the empty bands raised by HSE06's shift. Tauc's line is fitted where α is 100,000 to 400,000 per cm. The index is at 1550 nm, from that spectrum alone. The index leaves out the defects' absorption, below the Tauc gap or under 0.25 eV in r²SCAN. A nearly gapless cell's index can be a fifth from the others'.", "check_against_measurements": {"summary": "Against measurements on chalcogenide films and glasses, this method's mean error, and its root-mean-square error in a change, were: density 3% low and 4% (32 cases, and 1 with no value); Young's modulus 14% low and 20% (32 cases); index 7% high and 11% (18 cases); dielectric constant κ 4% high and 24% (8 cases, and 2 with no value); Tauc gap 22% low and 29% (27 cases). Over amorphous materials of all sorts, they were 1% high and 2% for 50 bond lengths, and 1% high and 13% for 53 coordination numbers. Between like materials the Tauc gap did no better than predicting no change. There were too few cases to judge dielectric constant κ. No formation energy or thermal conductivity was compared.", "properties": {"density": {"bar": "met", "least_change_taken_as_resolved": "10%"}, "Young's modulus": {"bar": "missed, with an error in a change of 20%, against a bar of 13% and 44% for predicting no change", "least_change_taken_as_resolved": "22%"}, "refractive index": {"bar": "missed, with an error in a change of 11%, against a bar of 3.5% and 22% for predicting no change", "least_change_taken_as_resolved": "13%"}, "mean bond length": {"bar": "missed, with an error in a change of 2.7% among films, against a bar of 2% and 22% for predicting no change", "least_change_taken_as_resolved": "4%"}, "mean coordination number": {"bar": "missed, with an error in a change of 13% (15% among films), against a bar of 10% and 69% for predicting no change", "least_change_taken_as_resolved": "17%"}}, "failed": {"Tauc gap, between like materials": "an error in a change of 29%, against a bar of 9% and 24% for predicting no change"}}, "atoms_in_the_cell": {"Ge": 27, "S": 22, "Se": 20, "Te": 31}, "density_g_per_cm3": 4.401, "youngs_modulus_gpa": 21.661, "mean_coordination": 2.58, "mean_bond_length_angstrom": 2.451, "formation_energy_ev_per_atom": -0.127, "bulk_modulus_gpa": 13.693, "shear_modulus_gpa": 8.76, "failures": [], "structure_from_the_learned_potential": {"cubic_cell_side_angstrom": 14.575, "positions_angstrom": {"Ge": [[3.541, 4.259, 6.577], [3.579, 1.944, 13.922], [9.375, 4.258, 2.763], [12.556, 4.796, 8.319], [11.543, 2.743, 0.817], [12.144, 0.018, 13.562], [10.56, 11.65, 13.141], [0.627, 4.125, 14.452], [14.477, 7.118, 12.905], [9.182, 13.576, 4.435], [9.41, 1.986, 13.708], [3.601, 2.742, 10.005], [6.169, 8.854, 12.209], [8.786, 10.502, 10.379], [9.22, 10.657, 2.832], [11.636, 11.433, 3.112], [13.068, 9.627, 0.372], [14.0, 5.603, 5.314], [12.342, 6.206, 0.96], [0.454, 4.447, 10.813], [7.273, 9.137, 0.98], [9.871, 6.922, 9.116], [4.709, 7.936, 4.934], [6.506, 2.802, 12.335], [10.577, 5.75, 5.735], [6.319, 6.489, 8.006], [13.809, 11.676, 6.04]], "S": [[2.868, 2.505, 7.899], [4.89, 3.703, 13.632], [13.079, 1.035, 0.709], [10.598, 13.299, 0.008], [11.23, 13.602, 3.496], [0.184, 6.694, 10.727], [12.381, 10.336, 4.948], [13.798, 6.413, 7.413], [2.048, 2.683, 0.829], [7.952, 5.788, 9.368], [12.13, 6.164, 4.211], [11.178, 3.892, 6.825], [8.501, 8.537, 2.776], [0.033, 9.329, 13.295], [11.292, 5.421, 10.016], [8.544, 11.738, 12.215], [8.615, 11.44, 4.856], [6.848, 9.448, 10.122], [2.668, 4.59, 10.77], [1.519, 6.139, 14.128], [13.253, 8.013, 1.915], [0.224, 13.061, 4.579]], "Se": [[11.013, 1.319, 11.974], [5.882, 4.454, 6.721], [8.026, 8.114, 13.538], [5.936, 3.021, 10.009], [8.882, 11.821, 8.421], [12.14, 11.845, 11.359], [4.442, 7.347, 9.246], [7.749, 11.479, 1.094], [8.539, 5.362, 4.684], [10.81, 9.564, 14.28], [8.5, 3.993, 12.579], [14.191, 3.132, 12.589], [10.829, 2.483, 3.148], [14.013, 3.133, 9.112], [10.396, 7.749, 6.98], [10.02, 5.839, 1.09], [12.306, 6.31, 13.207], [13.521, 11.586, 1.595], [7.382, 3.578, 1.665], [13.642, 4.325, 1.715]], "Te": [[10.701, 8.808, 10.659], [2.314, 10.645, 10.989], [4.239, 10.509, 4.645], [1.653, 14.332, 6.072], [4.755, 8.419, 0.998], [6.246, 12.001, 8.352], [12.891, 12.998, 8.101], [14.012, 13.16, 12.492], [4.167, 14.019, 4.736], [1.21, 7.127, 4.239], [12.034, 0.677, 6.803], [2.26, 13.736, 2.014], [3.049, 12.524, 9.048], [4.777, 6.727, 11.689], [6.854, 8.394, 6.366], [0.125, 3.04, 5.168], [5.791, 14.449, 6.986], [4.855, 10.681, 13.434], [5.106, 13.629, 10.635], [6.557, 2.233, 3.664], [14.49, 10.127, 9.542], [3.196, 11.069, 2.067], [4.607, 14.448, 0.516], [2.689, 6.905, 6.592], [5.188, 6.322, 2.998], [7.183, 14.286, 2.825], [2.804, 0.807, 11.631], [1.08, 10.133, 7.059], [7.083, 0.405, 13.08], [2.67, 3.432, 4.274], [9.302, 0.469, 6.586]]}}, "structure_relaxed_by_dft": {"cubic_cell_side_angstrom": 14.572, "positions_angstrom": {"Ge": [[3.57, 4.235, 6.619], [3.57, 1.919, 13.91], [9.383, 4.257, 2.743], [12.554, 4.765, 8.342], [11.596, 2.751, 0.767], [12.199, 14.548, 13.598], [10.55, 11.624, 13.167], [0.674, 4.15, 14.478], [14.485, 7.145, 12.915], [9.143, 13.649, 4.4], [9.46, 1.888, 13.762], [3.607, 2.733, 10.01], [6.229, 8.869, 12.171], [8.827, 10.515, 10.341], [9.144, 10.69, 2.81], [11.542, 11.454, 3.093], [13.081, 9.642, 0.382], [14.011, 5.629, 5.372], [12.373, 6.22, 0.996], [0.465, 4.472, 10.831], [7.259, 9.111, 0.949], [9.869, 6.91, 9.128], [4.71, 8.059, 4.925], [6.539, 2.78, 12.33], [10.596, 5.717, 5.733], [6.33, 6.512, 7.984], [13.734, 11.572, 6.052]], "S": [[2.905, 2.446, 7.904], [4.925, 3.657, 13.655], [13.132, 1.026, 0.737], [10.595, 13.283, 0.034], [11.174, 13.64, 3.42], [0.178, 6.727, 10.725], [12.188, 10.361, 4.961], [13.777, 6.416, 7.485], [2.098, 2.708, 0.863], [7.941, 5.788, 9.368], [12.154, 6.247, 4.243], [11.239, 3.845, 6.793], [8.475, 8.55, 2.769], [0.07, 9.359, 13.305], [11.26, 5.376, 10.032], [8.529, 11.637, 12.247], [8.534, 11.513, 4.814], [6.924, 9.388, 10.072], [2.688, 4.617, 10.737], [1.551, 6.174, 14.134], [13.288, 8.034, 1.93], [0.232, 12.874, 4.548]], "Se": [[11.083, 1.284, 12.002], [5.919, 4.467, 6.712], [7.993, 7.983, 13.532], [5.946, 3.03, 10.016], [8.901, 11.983, 8.486], [12.058, 11.932, 11.352], [4.446, 7.411, 9.207], [7.7, 11.456, 1.029], [8.553, 5.33, 4.69], [10.829, 9.525, 14.274], [8.555, 3.92, 12.61], [14.209, 3.158, 12.621], [10.871, 2.512, 3.125], [13.976, 3.093, 9.196], [10.399, 7.71, 6.992], [10.048, 5.874, 1.112], [12.323, 6.316, 13.228], [13.49, 11.59, 1.649], [7.386, 3.629, 1.604], [13.683, 4.337, 1.743]], "Te": [[10.773, 8.837, 10.582], [2.355, 10.674, 10.901], [4.269, 10.647, 4.646], [1.521, 14.316, 5.987], [4.728, 8.419, 0.96], [6.236, 12.054, 8.375], [12.921, 12.976, 8.111], [14.008, 13.018, 12.57], [4.075, 14.06, 4.716], [1.272, 7.083, 4.266], [12.1, 0.611, 6.69], [2.241, 13.732, 2.061], [3.032, 12.616, 9.023], [4.731, 6.814, 11.659], [6.837, 8.484, 6.387], [0.167, 3.06, 5.267], [5.829, 14.448, 6.92], [4.96, 10.711, 13.41], [5.126, 13.641, 10.647], [6.423, 2.285, 3.535], [14.498, 10.14, 9.599], [3.143, 11.047, 2.087], [4.55, 14.328, 0.42], [2.701, 6.855, 6.655], [5.119, 6.396, 3.017], [7.147, 14.336, 2.781], [2.756, 0.806, 11.612], [0.745, 9.751, 7.023], [7.028, 0.338, 12.984], [2.695, 3.438, 4.308], [9.339, 0.48, 6.583]]}}, "run_times": ["melt and quench on a learned NEP in LAMMPS, and an anneal on PET-MAD-S 1.6, 6 runs (100 atoms): 1,038 to 1,244 s each on 4 vCPUs (AMD EPYC).", "r²SCAN+rVV10 relaxation in VASP, 6 runs (100 atoms): 604 to 2,771 s each on 16 vCPUs (AMD EPYC).", "r²SCAN response to a field in VASP, 4 runs (100 atoms): 2,696 to 3,938 s each on 16 vCPUs (AMD EPYC).", "r²SCAN+rVV10 force constants in VASP, 4 runs (100 atoms): 595 to 1,125 s each on 16 vCPUs (AMD EPYC).", "r²SCAN+rVV10 elastic constants in VASP, 6 runs (100 atoms): 1,113 to 2,693 s each on 16 vCPUs (AMD EPYC, Intel Xeon).", "HSE06 levels in VASP, 4 runs (100 atoms): 239 to 265 s each on 16 vCPUs (AMD EPYC).", "r²SCAN optical spectrum in VASP, 4 runs (100 atoms): 771 to 1,300 s each on 16 vCPUs (AMD EPYC)."]}